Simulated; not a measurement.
{"formula": "La2Pd4InSn3", "space_group": "P-4m2", "property": "Mössbauer parameters", "of": {"nucleus": "119Sn"}, "method": {"name": "r²SCAN", "program": "dft", "known_error": "In our tests its isomer shifts missed 27 measured ones by 0.12 mm/s on average, and its splittings were typically a quarter off, and too large for tin(II)."}, "notes": ["The parameters are for atoms at rest. Velocities are for the γ ray of 23.87 keV. The splitting has the sign of eQVzz, for the excited level's tabulated quadrupole moment Q of −132 mb (Stone, IAEA, INDC(NDS)-0833, 2021). A site's number counts its element's sites in the structure's order.", "The isomer shift is against CaSnO₃ or SnO₂, from the density at the nucleus by a straight line that is fitted to the measured shifts of 27 sites. How well it ranks similar crystals hasn't been tested.", "Spin–orbit coupling is left out, which can move the gradients at and beside In and Sn. In our tests it moved some heavy elements' by next to nothing, and Bi's in Bi₂Se₃ by over half."], "values": {"sites": {"Sn1": {"isomer_shift_mm_per_s": 1.71, "quadrupole_splitting_mm_per_s": 0.69, "Vzz_1e21_V_per_m2": -8.31, "asymmetry": 0, "Vzz_axis": "along c"}, "Sn2": {"isomer_shift_mm_per_s": 1.71, "quadrupole_splitting_mm_per_s": -0.08, "Vzz_1e21_V_per_m2": 0.98, "asymmetry": 0.01, "Vzz_axis": "along c (towards a neighbouring Pd)"}}, "mean_isomer_shift_mm_per_s": 1.71}, "structure": {"cell": {"a": 4.604, "c": 10.723}, "sites": [["La", "2g", 0, 0.5, 0.2424], ["Pd", "1a", 0, 0, 0], ["Pd", "1b", 0.5, 0.5, 0], ["Pd", "2g", 0, 0.5, 0.6309], ["In", "1c", 0.5, 0.5, 0.5], ["Sn", "1d", 0, 0, 0.5], ["Sn", "2g", 0, 0.5, 0.8737]], "relaxed_in": "r²SCAN", "starting_structure": "a calculated one from the Alexandria database"}, "ground_state": {"method": "r²SCAN", "program": "dft", "energy_above_hull_meV_per_atom": 0, "magnetic_order": "none"}, "notes_on_the_results": {"notes": ["At Sn2, a coarser mesh of k-points changes the quadrupole splitting by 0.01 mm/s.", "By Löwdin's projections, Sn1's valence shell holds 1.32 s and 2.82 p electrons, of which the p orbital along the axis of Vzz holds 1.04 electrons, and the two across it 0.89 each on average; Sn2's valence shell holds 1.37 s and 2.91 p electrons, of which the p orbital along the axis of Vzz holds 0.94 electrons, and the two across it 0.99 each on average. These counts move charge from anions to cations, so they compare only between sites with like neighbours, and to about 0.03 electron. In our tests an imbalance of under 0.2 electron followed the gradient poorly. In a few test crystals an s electron was worth about +3.6 mm/s of shift, and a p electron −0.4."]}, "run_times": {"this_property": ["r²SCAN single point with electric field gradients (10 atoms, 1,690 k-points): 34 s on 16 vCPUs (AMD EPYC).", "r²SCAN single point with electric field gradients (10 atoms, 784 k-points): 57 s on 4 vCPUs (AMD EPYC).", "r²SCAN single point (10 atoms, 384 k-points): 44 s on 4 vCPUs (AMD EPYC).", "Together these used 16 vCPU-minutes."]}}